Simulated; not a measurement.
{"film": "Co", "face": "Co(0001)", "precursor": "Co(CH2CHCH2)(CO)3", "co_reactants": ["O2"], "about": "A calculated cycle of thermal atomic layer deposition (ALD), in growth on one face of the film itself, so it says nothing of nucleation on another material. Its values are calculated, and use a measurement only where they say so. The precursor and the process may never have been tried, and volatility wasn't calculated. * marks an adsorbed species, (g) a gas and (s) a solid. Formulas show which atoms are joined, and no multiple bonds.", "caveat": "In rev-vdW-DF2's tests of this slab with Cl, CO and an adatom, a finer k-mesh than the energies' moved an energy of adsorption by up to 0.02 eV (1.2%), a wider cell (where the site was the same) by 0.01 eV (0.7%), and more held layers by 0.02 eV (0.9%), where the percentages are of those energies' mean size. r²SCAN+rVV10 makes the clean slab a stronger magnet than rev-vdW-DF2 does (1.80 μB an atom against 1.67), and can stand apart on it: counted from CH₄ and H₂, it puts a C atom 0.67 eV higher, against at most 0.13 on the pure metals without spin.", "series": ["Thermal ALD on Co(0001) with O2, in which the metal's precursor changes", "Thermal ALD on Co(0001) from Co(CH2CHCH2)(CO)3, in which the co-reactant changes", "Thermal ALD from Co(CH2CHCH2)(CO)3 and O2, in which the film or its face changes"], "conditions": "Co(CH2CHCH2)(CO)3 at 10 Pa for 2 s, then O2 at 100 Pa for 10 s, each followed by 5 s in vacuum.", "method": {"slab": "The slab was cut from the crystal at rev-vdW-DF2's lattice (a = 2.478, c = 4.003 Å), and is 6.0 Å thick, with its lowest 50% of atoms held. It's a magnet in rev-vdW-DF2, with up to 1.7 μB on an atom, and the learned potentials that proposed its structures take no spin.", "dft": "Plane-wave PAW DFT in our DFT code. Each adsorbed fragment and each step was calculated alone on a slab about 11 to 14 Å wide. Learned potentials proposed poses and paths, and rev-vdW-DF2 gave the structures and the adsorbates' harmonic vibrations. r²SCAN+rVV10, optB88-vdW and RPBE are single points on those. optB88-vdW is close kin to rev-vdW-DF2, so their agreement shows little. RPBE has no dispersion, and can leave a molecule unbound on those structures, which acts as a false barrier to its landing, so its kinetics means little for bulky precursors.", "network": "The steps were listed by rule: the loss of each ligand, the scissions of small fragments, chosen transfers of H and of ligands, and the ways to volatile products. A step outside that list may be faster. A metal complex or silane that any of our cycles doses is taken only in the pose in which it lands, even where a step makes it on the face. Some have a form that is lower by 0.2 to about 2 eV, so such a step can be far too slow. A larger ligand breaks down only by the one or two routes that a rough search with the learned potential PET-MAD found easiest, and takes H in one order. That choice matters: for one Ru precursor, adding other cycles' carbon fragments cut the growth 7 to 600 times, and the precursor's own deposition thousands of times.", "rates": "Harmonic transition-state theory, on the adsorbates' own modes less a saddle's lowest, with those under 50 cm⁻¹ raised to that, and ideal gases with their full entropy. There's no tunnelling, and equivalent paths count once. Diffusion and a molecule's landing in its adsorbed state are assumed to have no barrier. An atom joins or leaves a solid, with no barrier, as a bare adatom. On a flat face a lone one usually lies well above the solid, so the last ligand may leave more easily at a real step or island. A metal atom can also do so with one of the face's O, as at a kink, and in a further run with one halogen. Either can give etching, which may or may not be real. Where DFT's layers of a compound film's own elements, or of Al or Zn, gather into islands, atoms also pass straight between those and the solids, which can speed etching as well as growth, though a step's values are a lone adatom's. Other atoms first have to leave theirs.", "simulation": "Our own mean-field rate equations, with 15 sites a nm² and nothing fitted to measurements, ran from the clean face for up to 100 cycles. Residues can go on building up for thousands, so even a growth that isn't marked as still changing may later fall, or stop. By-products never return, one with a metal, Si or B but no C or H leaves no faster than its vapour pressure in that functional allows (where it isn't also a reactant, and the calculated solids and 100 Pa of O2 can make it up; RPBE's is often many powers of ten above the others', and can give false etching), and the face keeps its structure. In a cycle, residues stay on top and block the face, and a solid that their chemical potentials favour is only noted. The precursor was also run by itself, on the steps that all its cycles on this face share, and once more with its metal's carbides, nitrides, oxides and phosphides free to grow and one atomic layer of the film within reach. Any carbon of its own can also become graphite, with no barrier, in a third such run, and in no other. In those three its own O, and its N except on a nitride, are crowded as its other fragments are. No other solid has a surface of its own, so the model can miss the growth of an oxide that ends a real window. The cycles ended sooner only where they repeated exactly, or were very slow to integrate. Any others are marked as still changing if their deposit varied by over 5% plus 0.005 atoms a nm² in the last 30, unless they swing. A swing's mean can depend on the time steps. Bare foreign adatoms that are under 1e-20 a site name no solid, unless the face also holds islands of them, or bare carbon chains.", "crowding": "A fragment's binding weakens as in DFT's layers of it, or of one with the same two or more atoms other than H, and steeply beyond the densest, which a small cell can make too sharp for a large ligand. Any other, and NH3, is raised by the layer's spreading pressure times its van der Waals footprint, and if it's volatile by at most its binding. Any attraction in DFT's layers is left out, unless single atoms gather into islands. A gas with a calculated vapour pressure counts as volatile above 1e-4 Pa, a sharp switch that can itself start or stop the growth. Only this cycle's own layers lend their curves, so another cycle on this face may crowd the same fragment differently. A molecule that may lie on top of the layer takes almost no room, so one that evaporates slowly can pile up past a layer. A metal complex's saddle is raised as its reactants are, and any other by the mean of its two sides. There are no hydrogen bonds between unlike species, so NH3 and H2O are hindered too much. In 5678 of our rev-vdW-DF2 calculations of a fragment or a saddle in a layer of another, made after this rule was chosen, the mean rise was 0.52 eV, and 0.80 eV by this rule, whose mean error was 0.50 eV (77% of the rises' mean size). 40% of those layers were of O, CO, Cl or F, and 75% on pure metals. A full layer can jam, since a step's products need their whole size in it, which can give a false lack of growth. Growth can be very sensitive to those sizes: making one residue 7% smaller cut one cycle's a hundredfold, and giving fragments that differ only in H their own sizes, in place of one, moved some onsets by over 200 K, in several functionals alike. The model also assumes that H crowds only H, that bare metal atoms crowd only each other, that a co-reactant's own O, N, halogen, Si, B, Al or Zn species crowd only each other (but for O beside a halide or oxide precursor), and that all the rest crowd each other. In DFT's layers those groups do crowd each other. The assumption stands in for a real layer's defects and for reactions on top of it, so the groups' amounts can add up to more than a real face holds. One further run has a single group. Where a layer was calculated in two cells, and its lone fragment binds more strongly in the wider one than in the narrower, that gain is left out, as is any smaller repulsion."}, "checks_against_measurements": ["This model missed our pass mark against published processes (70% of each outcome right, and temperatures within 50 K, better than guessing their median and 75% in order). So did an earlier version, whose cases guided its changes. It ran at its own doses, on flat faces, and is fitted to no case, but wasn't built blind to any. Growth counted, self-limited or not, at any temperature that the paper tried, unless one foreign solid stayed favoured. The figures are rev-vdW-DF2's. Its new cases are too few for a pass. Of 6 processes that grew the metal, it grew it in 3, but all of those are just old cases with one more dose. In 6 that grew an oxide or a nitride, it grew no metal, but nothing else either. For 7 precursors, its temperatures of decomposition were a mean 219 K from the published ones (42% of the absolute temperature; +162 K with its sign), or 120 K (23%; +40 K) if their carbon can become graphite, against 85 K for guessing their median. Many of the published ones are only upper bounds, and one is disputed. On the old cases, which are no test of the changes, it grew the metal in 19 of the 24 that did (RPBE in 4, and rev-vdW-DF2 in 2 if every adsorbate crowds every other), and wrongly in 3 of the 11 that didn't. It was off by 78 K (16%; +58 K) in 18 lowest reported temperatures of growth, against 47 K for guessing, and by 267 K (50%; +255 K) in 8 of decomposition, or 126 K (24%; +37 K) with graphite, against 86 K. Temperatures outside 50 to 650 °C count as those ends, and without graphite 9 of the 15 precursors didn't decompose below 650 °C. Most of the processes that grew the metal burn the ligands of Ru, Rh or Ir, and none confirms the model's growth from a chloride, or of a silicide or an aluminide.", "The model also missed our pass mark on published processes for Co, Cu, Ni, Pt, W and four nitrides, with no silicide or aluminide among them. They were listed beforehand, but the model was then changed after runs on closely related cycles, and a few weren't calculated. In rev-vdW-DF2 it grew the metal in 13 of 15 that did (7 if every adsorbate crowds every other, and 4 in RPBE), though two of those were only a Cu precursor's own decomposition. The count stayed at 13 until more of nitrogen's steps were added, which made it 14, but that came after these results had been seen, so the gain is no test. It grew the metal in just 2 of 12 more that had been set aside as poorer tests. It grew a conducting nitride in 2 of 10 that did, and only from 450 °C. Of 28 that gave an oxide, another nitride or nothing, it wrongly grew the conductor in 11 (4 with that crowding), and nothing in 14. With O₂ or O₃ as the only co-reactant, all 12 processes of Co, Cu, Ni and W really gave oxides, but it gave the metal in 7. It was off by a mean 122 K (23% of the absolute temperature; +89 K with its sign) in 11 lowest reported temperatures of growth, most of all on the nitrides, against 79 K for guessing their median. In 11 temperatures of decomposition, many only bounds and none on Cu or Ni, it was off by 264 K (51%; +264 K), or 135 K (26%; +84 K) with graphite, against 66 K. Those figures count as 650 °C the 2 that didn't grow below that, and the 7 that didn't decompose (1 with graphite).", "Against the tabulated enthalpies of 26 whole reactions of 12 precursors (halides, carbonyls and RuO₄), for each molecule of precursor, the mean absolute error was 1.57 eV (47% of the mean size) in rev-vdW-DF2, 1.59 (47%) in r²SCAN+rVV10, 1.94 (57%) in optB88-vdW and 1.76 (52%) in RPBE. Every one was too far uphill in every method, so the methods' spread doesn't show this error. VASP repeated three of them in all but RPBE, and was a further 0.05 to 0.36 eV uphill (2% to 13% of the error). In rev-vdW-DF2, 93 differences between them of over 0.3 eV (5.1 on average) were 15% off, and 95% had the right sign. So rev-vdW-DF2 missed our pass mark (0.5 eV and 15%). For 3 that burn two precursors' ligands, the mean absolute error was 5.53 eV (8.9% of the mean size) in rev-vdW-DF2, 4.46 (7.1%) in r²SCAN+rVV10, 5.67 (9.1%) in optB88-vdW and 4.88 (7.8%) in RPBE. So rev-vdW-DF2 missed our pass mark (the same).", "Against 15 barriers of small molecules on Ru, Rh, Ir and NiAl, derived from measurements (three are those of functionals that match molecular beams, one of them RPBE), the mean absolute error was 0.41 eV (46% of the mean size) in rev-vdW-DF2, 0.50 (55%) in r²SCAN+rVV10, 0.35 (39%) in optB88-vdW and 0.16 (18%) in RPBE. On average rev-vdW-DF2 put the 7 from the gas 0.56 eV (77%) too low, the 5 splittings on the surface 0.29 eV (31%) too low and the 3 recombinations 0.28 eV (22%) too high. In rev-vdW-DF2, 29 differences between them of over 0.2 eV (0.87 on average) were 58% off, and 86% had the right sign. So rev-vdW-DF2 missed our pass mark (0.2 eV and 25%, with differences under 50% off and 85% right in sign). RPBE met it. Trends between faces are barely tested. No measured case had a halogen, a precursor or a large ligand, or was on Mo or a silicide.", "Against 9 binding energies of H, O and small molecules on Ru, Rh and Ir, derived from measurements, the mean absolute error was 0.33 eV (29% of the mean size) in rev-vdW-DF2, 0.49 (43%) in r²SCAN+rVV10, 0.33 (29%) in optB88-vdW and 0.29 (25%) in RPBE. In rev-vdW-DF2, all of them were too strong. RPBE's error is mostly that of NH₃ and two alkanes, which it binds too weakly or not at all. In rev-vdW-DF2, 7 differences between them of over 0.2 eV (0.61 on average) were 25% off, and 100% had the right sign. So rev-vdW-DF2 missed our pass mark (0.2 eV and 25%, with differences under 50% off and 85% right in sign). Trends between faces are barely tested. No measured case had a halogen, a precursor or a large ligand, or was on Mo or a compound."], "this_network": {"fragments": 69, "steps": {"with a saddle": 128, "with no saddle on their lowest proposed path": 3, "with an estimated top": 2}, "layers": 11}, "how_steps_are_given": "Each functional's list is the reaction energy and the barrier (electronic, in eV), and log10 of the rate constant per second at 200, 300 and 400 °C. All are for the bare face, and count from reactants that lie apart, so crowding changes them. A rate is the constant times each reactant's coverage, and a landing's is for one site at its dose's pressure. The bonds and the prefactor are rev-vdW-DF2's, and the prefactor goes with the electronic barrier at 300 °C. The lists of fastest steps rank only scissions, chosen transfers and desorption, and not additions or most other reverse steps, which may be faster.", "cycle": {"simulation": "rev-vdW-DF2's at 250 °C", "outcome": "self-limited growth", "its last cycle's balance for each Co atom, to two figures, without traces but with side reactions, which an endless supply of gas can make huge": "Co(CH2CHCH2)(CO)3(g) + 3.3 O2(g) → Co(s) + 0.17 CH2CCH2(g) + 4.2 CO2(g) + 1.3 CO(g) + 2.1 H2(g)", "route": "One closed route along that cycle's net flows, for one unit of Co. Others run beside it, so its net reaction needn't be the balance.", "net": {"reaction": "Co(CH2CHCH2)(CO)3(g) + 9/2 O2(g) → Co(s) + 6 CO2(g) + 5/2 H2(g)", "electronic energy, and free energy at 200, 300 and 400 °C with each gas at 1 bar, in eV": {"rev-vdW-DF2": [-18.98, -20.62, -20.9, -21.19], "r²SCAN+rVV10": [-18.83, -20.48, -20.76, -21.05], "optB88-vdW": [-18.97, -20.61, -20.9, -21.18], "RPBE": [-18.76, -20.4, -20.68, -20.97]}, "agreement": "The functionals agree on the sign at 300 °C, where they differ by up to 0.22 eV, or 1% of its mean size.", "by_other_methods": {"about": "Enthalpy at 298 K, partly from measurement. The gases and the solid's free atoms are in each method, in Gaussians, with rev-vdW-DF2's vibrations. The atoms condense by their elements' measured enthalpies of sublimation (CRC Handbook, 2000), and a compound forms from its elements in rev-vdW-DF2. It has no spin–orbit coupling, whose lowering of a heavy atom would put deposition further downhill. No rate or simulation uses it. Against the tabulated enthalpies of 12 reductions of gaseous halides and oxides by H₂, the mean absolute error was 0.46 eV (20% of the mean size) in ωB97M-V, 0.55 (23%) in ωB97M(2) and 0.35 (15%) in CCSD(T). So ωB97M-V missed our pass mark (0.5 eV and 15%). On the 26 reactions by which the slabs' methods were checked, the mean absolute error was 0.72 eV (21% of the mean size) in ωB97M-V, 0.85 (25%) in ωB97M(2) and 0.32 (9.4%) in CCSD(T). On the 3 that burn ligands, the mean absolute error was 1.68 eV (2.7% of the mean size) in ωB97M-V, 1.68 (2.7%) in ωB97M(2) and 0.32 (2.1%) in CCSD(T) (on the 1 that gave a value). No scored case had Rh or Ir. The double hybrid ωB97M(2) can break down on Ni and Co complexes: it gives 4.0 eV for Ni(CO)4 → Ni + 4 CO, over twice CCSD(T)'s 1.9. No scored case had Co.", "enthalpy_at_25_°C_eV": {"ωB97M-V": -21.15, "ωB97M(2)": -17.59}}}, "doses": [{"dose": "Co(CH2CHCH2)(CO)3", "sum": "Co(CH2CHCH2)(CO)3(g) + 3 O* → Co(s) + 3 CO2(g) + 5/2 H2(g) + 3 C*", "steps": [{"step": "Co(CH2CHCH2)(CO)3(g) → Co(CH2CHCH2)(CO)3*", "rev-vdW-DF2": [-2.64, 0.0, 3.8, 3.7, 3.7], "r²SCAN+rVV10": [-2.75, 0.0, 3.8, 3.7, 3.7], "optB88-vdW": [-2.46, 0.0, 3.8, 3.7, 3.7], "RPBE": [-0.22, 0.0, 0.7, 0.2, -0.1]}, {"step": "Co(CH2CHCH2)(CO)3* → Co(CH2CHCH2)(CO)2* + CO*", "rev-vdW-DF2": [-0.52, 10.9, 11.2, 11.4], "r²SCAN+rVV10": [-0.36, 0.26, 9.8, 10.3, 10.6], "optB88-vdW": [-0.48, 0.13, 11.1, 11.4, 11.6], "RPBE": [-0.55, 0.13, 11.1, 11.3, 11.5], "bonds_at_the_saddle": "Co–O 2.21 Å", "log10_prefactor": 12.5}, {"step": "Co(CH2CHCH2)(CO)2* → Co(CH2CHCH2)(CO)* + CO*", "rev-vdW-DF2": [0.0, 0.27, 10.7, 11.2, 11.6], "r²SCAN+rVV10": [0.0, 13.0, 13.1, 13.1], "optB88-vdW": [0.01, 0.27, 10.7, 11.2, 11.5], "RPBE": [-0.12, 0.27, 10.7, 11.2, 11.5], "bonds_at_the_saddle": "Co–O 2.43 Å", "log10_prefactor": 13.6}, {"step": "Co(CH2CHCH2)(CO)* → Co(CH2CHCH2)* + CO*", "rev-vdW-DF2": [0.12, 0.13, 11.1, 11.4, 11.6], "r²SCAN+rVV10": [0.24, 0.26, 9.7, 10.2, 10.6], "optB88-vdW": [0.09, 0.1, 11.5, 11.6, 11.8], "RPBE": [0.06, 0.12, 11.2, 11.5, 11.6], "bonds_at_the_saddle": "Co–C 2.34 Å", "log10_prefactor": 12.5}, {"step": "Co(CH2CHCH2)* + O* → CoO(CH2CHCH2)*", "rev-vdW-DF2": [-0.21, 0.17, 10.7, 11.0, 11.3], "r²SCAN+rVV10": [-0.39, 0.1, 11.5, 11.7, 11.8], "optB88-vdW": [-0.19, 0.17, 10.7, 11.0, 11.3], "RPBE": [-0.19, 0.24, 10.0, 10.4, 10.7], "bonds_at_the_saddle": "Co–O 2.60 Å", "log10_prefactor": 12.5}, {"step": "CoO(CH2CHCH2)* → CoO* + CH2CHCH2*", "rev-vdW-DF2": [0.27, 0.76, 5.5, 6.8, 7.7], "r²SCAN+rVV10": [-0.01, 0.93, 3.6, 5.3, 6.4], "optB88-vdW": [0.33, 0.79, 5.2, 6.5, 7.5], "RPBE": [0.41, 0.97, 3.3, 5.0, 6.2], "bonds_at_the_saddle": "Co–C 2.92 Å", "log10_prefactor": 13.5}, {"step": "CH2CHCH2* → CH2CHCH* + H*", "rev-vdW-DF2": [0.0, 0.5, 9.0, 9.7, 10.2], "r²SCAN+rVV10": [0.09, 0.7, 6.8, 7.9, 8.7], "optB88-vdW": [0.04, 0.55, 8.4, 9.2, 9.8], "RPBE": [0.08, 0.61, 7.8, 8.7, 9.4], "bonds_at_the_saddle": "C–H 1.69 Å", "log10_prefactor": 14.1}, {"step": "CH2CHCH* → CHCHCH* + H*", "rev-vdW-DF2": [-0.1, 0.41, 10.0, 10.6, 11.0], "r²SCAN+rVV10": [0.04, 0.61, 7.8, 8.8, 9.5], "optB88-vdW": [-0.07, 0.44, 9.6, 10.3, 10.7], "RPBE": [0.01, 0.51, 8.9, 9.7, 10.3], "bonds_at_the_saddle": "C–H 1.65 Å", "log10_prefactor": 14.2}, {"step": "CHCHCH* → C2H2* + CH*", "note": "Its top is the highest of several saddles.", "rev-vdW-DF2": [-0.31, 0.64, 6.6, 7.7, 8.5], "r²SCAN+rVV10": [-0.07, 0.91, 3.7, 5.4, 6.5], "optB88-vdW": [-0.28, 0.7, 5.9, 7.2, 8.1], "RPBE": [-0.24, 0.73, 5.6, 6.9, 7.9], "bonds_at_the_saddle": "C–C 1.97 Å", "log10_prefactor": 13.3}, {"step": "C2H2* → 2 CH*", "rev-vdW-DF2": [0.46, 1.21, 0.8, 3.0, 4.5], "r²SCAN+rVV10": [1.15, 1.6, -3.4, -0.5, 1.6], "optB88-vdW": [0.42, 1.21, 0.8, 3.0, 4.5], "RPBE": [0.56, 1.28, 0.0, 2.4, 4.0], "bonds_at_the_saddle": "C–C 1.89 Å", "log10_prefactor": 13.6}, {"step": "CoO* → Co(s) + O*, as at a kink, with no saddle by assumption", "reaction_energy_eV": {"rev-vdW-DF2": -1.29, "r²SCAN+rVV10": -0.96, "optB88-vdW": -1.24, "RPBE": -1.21}}, {"step": "CO* + O* → CO2*", "times": "3", "rev-vdW-DF2": [1.2, 1.43, -2.2, 0.5, 2.4], "r²SCAN+rVV10": [1.07, 1.16, 0.7, 2.8, 4.4], "optB88-vdW": [1.15, 1.41, -2.0, 0.6, 2.5], "RPBE": [0.49, 1.3, -0.8, 1.6, 3.3], "bonds_at_the_saddle": "O–C 1.59 Å", "log10_prefactor": 13.0}, {"step": "CO2* → CO2(g)", "times": "3", "rev-vdW-DF2": [12.5, 12.6, 12.7], "r²SCAN+rVV10": [0.23, 0.23, 11.7, 12.0, 12.1], "optB88-vdW": [0.21, 0.21, 11.9, 12.1, 12.3], "RPBE": [-0.07, 0.0, 13.0, 13.1, 13.1], "log10_prefactor": 14.0}, {"step": "CH* → C* + H*", "times": "3", "rev-vdW-DF2": [0.28, 1.03, 3.3, 5.1, 6.3], "r²SCAN+rVV10": [0.4, 1.22, 1.3, 3.4, 4.9], "optB88-vdW": [0.33, 1.09, 2.7, 4.5, 5.9], "RPBE": [0.44, 1.2, 1.6, 3.6, 5.1], "bonds_at_the_saddle": "C–H 1.66 Å", "log10_prefactor": 14.2}, {"step": "2 H* → H2*, with no saddle by assumption", "times": "5/2", "note": "Many starts of H2* fell apart as they relaxed on the learned potential PET-MAD, so the simulation lets it split and rejoin with no saddle, beside any path that has one. DFT didn't test that.", "reaction_energy_eV": {"rev-vdW-DF2": 0.81, "r²SCAN+rVV10": 0.94, "optB88-vdW": 0.78, "RPBE": 0.78}}, {"step": "H2* → H2(g)", "times": "5/2", "rev-vdW-DF2": [0.29, 0.29, 11.6, 12.0, 12.3], "r²SCAN+rVV10": [0.34, 0.34, 11.0, 11.6, 11.9], "optB88-vdW": [0.22, 0.22, 12.4, 12.7, 12.9], "RPBE": [0.02, 0.02, 13.0, 13.1, 13.1], "log10_prefactor": 14.6}]}, {"dose": "O2", "sum": "9/2 O2(g) + 3 C* → 3 CO2(g) + 3 O*", "steps": [{"step": "O2(g) → O2*", "times": "9/2", "rev-vdW-DF2": [-0.83, 0.0, 5.2, 5.1, 5.1], "r²SCAN+rVV10": [-0.85, 0.0, 5.2, 5.1, 5.1], "optB88-vdW": [-0.87, 0.0, 5.2, 5.1, 5.1], "RPBE": [-0.15, 0.0, 3.5, 3.3, 3.3]}, {"step": "O2* → 2 O*, with no saddle by assumption", "times": "9/2", "note": "Many starts of O2* fell apart as they relaxed on the learned potential PET-MAD, so the simulation lets it split and rejoin with no saddle, beside any path that has one. DFT didn't test that.", "reaction_energy_eV": {"rev-vdW-DF2": -4.69, "r²SCAN+rVV10": -4.82, "optB88-vdW": -4.71, "RPBE": -4.36}}, {"step": "C* + O* → CO*", "times": "3", "rev-vdW-DF2": [-0.54, 1.74, -5.0, -1.8, 0.5], "r²SCAN+rVV10": [-0.79, 1.6, -3.5, -0.6, 1.5], "optB88-vdW": [-0.55, 1.76, -5.2, -1.9, 0.4], "RPBE": [-0.97, 1.66, -4.1, -1.0, 1.1], "bonds_at_the_saddle": "C–O 1.80 Å", "log10_prefactor": 13.5}, {"step": "CO* + O* → CO2*", "times": "3", "values": "as above"}, {"step": "CO2* → CO2(g)", "times": "3", "values": "as above"}]}]}, "competing_reactions": {"fastest_steps_of_each_reactant_and_ligand": {"Co(CH2CHCH2)(CO)3*": [{"step": "Co(CH2CHCH2)(CO)3* → Co(CH2CCH2)(CO)3* + H*, with no saddle by assumption", "note": "Many starts of Co(CH2CHCH2)(CO)3* fell apart as they relaxed on the learned potential PET-MAD, so the simulation lets it split and rejoin with no saddle, beside any path that has one. DFT didn't test that.", "reaction_energy_eV": {"rev-vdW-DF2": -0.31, "r²SCAN+rVV10": -0.22, "optB88-vdW": -0.15, "RPBE": 0.38}}, {"step": "Co(CH2CHCH2)(CO)3* → Co(CO)3* + CH2CHCH2*", "rev-vdW-DF2": [-0.56, 0.27, 10.9, 11.4, 11.7], "r²SCAN+rVV10": [-0.93, 0.14, 12.3, 12.5, 12.6], "optB88-vdW": [-0.45, 0.27, 11.0, 11.4, 11.7], "RPBE": [-0.43, 0.2, 11.7, 12.0, 12.2], "bonds_at_the_saddle": "Co–C 2.49 Å", "log10_prefactor": 13.7}, {"step": "Co(CH2CHCH2)(CO)3* → Co(CH2CHCH2)(CO)2* + CO*", "values": "as above"}, {"step": "Co(CH2CHCH2)(CO)3* → Co(CH2CHCH2)(CO)3(g)", "rev-vdW-DF2": [2.64, 2.64, -9.7, -4.7, -1.2], "r²SCAN+rVV10": [2.75, 2.75, -10.8, -5.7, -2.0], "optB88-vdW": [2.46, 2.46, -7.7, -3.1, 0.1], "RPBE": [0.22, 0.22, 13.0, 13.1, 13.1], "log10_prefactor": 18.5}], "O2*": [{"step": "O2* → 2 O*", "note": "Its lowest proposed path had no saddle. Any further barrier is the height of a pose on that path over the lowest one.", "rev-vdW-DF2": [-4.69, 0.0, 13.0, 13.1, 13.1], "r²SCAN+rVV10": [-4.82, 0.0, 13.0, 13.1, 13.1], "optB88-vdW": [-4.71, 0.0, 13.0, 13.1, 13.1], "RPBE": [-4.36, 0.0, 13.0, 13.1, 13.1], "log10_prefactor": 13.1}, {"step": "O2* → O2(g)", "rev-vdW-DF2": [0.83, 0.83, 7.4, 8.8, 9.8], "r²SCAN+rVV10": [0.85, 0.85, 7.2, 8.7, 9.7], "optB88-vdW": [0.87, 0.87, 7.0, 8.5, 9.5], "RPBE": [0.15, 0.15, 13.0, 13.1, 13.1], "log10_prefactor": 16.1}], "CH2CHCH2*": [{"step": "CH2CHCH2* → CH2CHCH* + H*", "values": "as above"}, {"step": "CH2CHCH2* + O* → CH2CHCH* + OH*", "rev-vdW-DF2": [0.31, 1.13, 2.2, 4.1, 5.4], "r²SCAN+rVV10": [0.22, 1.03, 3.2, 4.9, 6.1], "optB88-vdW": [0.33, 1.19, 1.5, 3.5, 4.9], "RPBE": [0.32, 1.15, 1.9, 3.9, 5.2], "bonds_at_the_saddle": "C–H 1.46 Å, H–O 1.25 Å", "log10_prefactor": 14.0}], "CO*": [{"step": "CO* → CO(g)", "rev-vdW-DF2": [1.79, 1.79, -2.8, 0.4, 2.6], "r²SCAN+rVV10": [1.69, 1.69, -1.8, 1.2, 3.3], "optB88-vdW": [1.71, 1.71, -2.0, 1.0, 3.2], "RPBE": [1.22, 1.22, 3.2, 5.3, 6.8], "log10_prefactor": 16.1}, {"step": "CO* → C* + O*", "rev-vdW-DF2": [0.54, 2.28, -11.9, -7.7, -4.8], "r²SCAN+rVV10": [0.79, 2.39, -13.0, -8.7, -5.6], "optB88-vdW": [0.55, 2.31, -12.1, -7.9, -5.0], "RPBE": [0.97, 2.62, -15.5, -10.7, -7.3], "bonds_at_the_saddle": "C–O 1.80 Å", "log10_prefactor": 12.4}]}, "the_precursor_alone": {"about": "One dose and purge of the precursor on the clean face at 400 °C, in rev-vdW-DF2's simulation.", "gases_given_off_less_taken_up_per_nm2": {"CO(g)": 33, "H2(g)": 15, "Co(CH2CHCH2)(CO)3(g)": -11, "CH2CCH2(g)": 6.3, "C2H2(g)": 0.0054}, "left_on_each_nm2": {"C*": 14}, "one_of_its_routes": "Co(CH2CHCH2)(CO)3(g) → Co(s) + CH2CCH2(g) + 3 CO(g) + 1/2 H2(g)", "steps": [{"step": "Co(CH2CHCH2)(CO)3(g) → Co(CH2CHCH2)(CO)3*", "values": "as above"}, {"step": "Co(CH2CHCH2)(CO)3* → Co(CH2CCH2)(CO)3* + H*, with no saddle by assumption", "values": "as above"}, {"step": "Co(CH2CCH2)(CO)3* → Co(CH2CCH2)(CO)2* + CO*", "rev-vdW-DF2": [-0.13, 0.15, 11.8, 12.1, 12.2], "r²SCAN+rVV10": [0.06, 0.27, 10.5, 11.0, 11.3], "optB88-vdW": [-0.14, 0.14, 11.9, 12.1, 12.3], "RPBE": [-0.45, 0.03, 13.0, 13.0, 13.1], "bonds_at_the_saddle": "Co–O 2.70 Å", "log10_prefactor": 13.3}, {"step": "Co(CH2CCH2)(CO)2* → Co(CH2CCH2)(CO)* + CO*", "rev-vdW-DF2": [-0.26, 0.07, 12.2, 12.4, 12.5], "r²SCAN+rVV10": [-0.28, 0.06, 12.4, 12.5, 12.6], "optB88-vdW": [-0.28, 0.02, 12.8, 12.8, 12.9], "RPBE": [-0.43, 0.0, 13.0, 13.1, 13.1], "bonds_at_the_saddle": "Co–O 2.44 Å", "log10_prefactor": 13.0}, {"step": "Co(CH2CCH2)(CO)* → Co(CH2CCH2)* + CO*", "rev-vdW-DF2": [0.33, 0.49, 8.0, 9.0, 9.6], "r²SCAN+rVV10": [0.0, 0.41, 8.9, 9.7, 10.2], "optB88-vdW": [0.33, 0.44, 8.6, 9.4, 10.0], "RPBE": [0.21, 0.33, 9.7, 10.3, 10.8], "bonds_at_the_saddle": "Co–C 2.96 Å", "log10_prefactor": 13.3}, {"step": "Co(CH2CCH2)* → Co* + CH2CCH2*", "rev-vdW-DF2": [0.24, 0.43, 8.1, 9.0, 9.6], "r²SCAN+rVV10": [0.58, 0.69, 5.4, 6.7, 7.7], "optB88-vdW": [0.18, 0.37, 8.8, 9.5, 10.0], "RPBE": [0.12, 0.34, 9.2, 9.8, 10.3], "bonds_at_the_saddle": "Co–C 2.80 Å", "log10_prefactor": 12.8}, {"step": "CH2CCH2* → CH2CCH2(g)", "rev-vdW-DF2": [1.8, 1.8, -1.7, 1.6, 3.9], "r²SCAN+rVV10": [1.82, 1.82, -1.9, 1.4, 3.8], "optB88-vdW": [1.66, 1.66, -0.2, 2.8, 4.9], "RPBE": [0.64, 0.64, 10.8, 11.9, 12.6], "log10_prefactor": 17.5}, {"step": "CO* → CO(g)", "times": "3", "values": "as above"}, {"step": "2 H* → H2*, with no saddle by assumption", "times": "1/2", "values": "as above"}, {"step": "H2* → H2(g)", "times": "1/2", "values": "as above"}, {"step": "Co* → Co(s)", "reaction_energy_eV": {"rev-vdW-DF2": -1.03, "r²SCAN+rVV10": -0.95, "optB88-vdW": -0.98, "RPBE": -0.94}}]}, "by_thermodynamics": {"about": "Each reactant's most favourable overall reaction by itself or with the film, whatever its rate, among the calculated solids and this network's gases, by rev-vdW-DF2's free energy at 300 °C.", "Co(CH2CHCH2)(CO)3": {"reaction": "Co(CH2CHCH2)(CO)3(g) → Co(s) + 13/4 C(s) + 3/2 CO2(g) + 5/4 CH4(g)", "electronic energy, and free energy at 200, 300 and 400 °C with each gas at 1 bar, in eV": {"rev-vdW-DF2": [-2.87, -3.62, -3.77, -3.91], "r²SCAN+rVV10": [-3.17, -3.92, -4.06, -4.2], "optB88-vdW": [-2.8, -3.55, -3.69, -3.83], "RPBE": [-2.43, -3.18, -3.33, -3.47]}, "agreement": "The functionals agree on the sign at 300 °C, where they differ by up to 0.73 eV, or 20% of its mean size."}, "O2": {"reaction": "3/2 Co(s) + O2(g) → 1/2 Co3O4(s)", "electronic energy, and free energy at 200, 300 and 400 °C with each gas at 1 bar, in eV": {"rev-vdW-DF2": [-4.09, -3.09, -2.89, -2.7], "r²SCAN+rVV10": [-5.02, -4.02, -3.82, -3.63], "optB88-vdW": [-4.46, -3.46, -3.26, -3.07], "RPBE": [-3.03, -2.03, -1.83, -1.63]}, "agreement": "The functionals agree on the sign at 300 °C, where they differ by up to 1.99 eV, or 67% of its mean size."}}, "decomposition_in_the_gas": {"method": "Single points in Gaussian bases in our DFT code, on PBE0-D3(BJ) structures, for the single steps that a search with the learned potential OrbMol-v2 found likeliest. Saddles have transition-state theory's rates, and bonds that break without one a ceiling, from rejoining at every collision. The rates are for 10 Pa of the vapour in 100 Pa of N2, and are forward ones alone, so less is lost where the products rejoin. Surfaces, chains and routes of several steps aren't counted, and can be far faster. Against 5 measured rates of silanes' and aluminium alkyls' eliminations at high pressure, the rates were off by a mean factor of 18.1 in ωB97M-V, 19.8 in PBE0-D3(BJ) and 86.0 in r²SCAN-D4. As free-energy barriers, in ωB97M-V, 8 differences between them of over 0.2 eV (0.68 on average) were 29% off, and 100% had the right sign. So ωB97M-V missed our pass mark (tenfold, with differences under 50% off and 85% right in sign). No transition metal's rate was checked, nor the slowing at low pressure. These rates aren't in the simulation.", "Co(CH2CHCH2)(CO)3": {"fastest_at_400_°C": "Co(CH2CHCH2)(CO)3 → Co(CH2CHCH2)(CO)2 + CO", "log10 of a ceiling on the calculated channels' forward rate per second at 200, 300 and 400 °C": {"ωB97M-V": [5.6, 6.3, 6.6], "PBE0-D3(BJ)": [4.8, 5.8, 6.3], "r²SCAN-D4": [3.1, 4.9, 5.8], "ωB97M(2)": [0.8, 3.6, 5.1], "CCSD(T)": [4.6, 5.7, 6.3]}}, "O2": {"fastest_at_400_°C": "O2 → 2 O", "log10 of a ceiling on the calculated channels' forward rate per second at 200, 300 and 400 °C": {"ωB97M-V": [-48.3, -38.7, -32.0], "PBE0-D3(BJ)": [-49.1, -39.4, -32.5], "r²SCAN-D4": [-51.4, -41.2, -34.1], "ωB97M(2)": [-47.9, -38.4, -31.7], "CCSD(T)": [-45.8, -36.6, -30.2]}}}}, "simulated_growth": {"about": "Simulated every 25 °C. Growth is the metal's atoms a nm² in the last cycle, and counts from 0.15. It's unlimited, as in chemical vapour deposition, if it's over 30 or if a dose of the precursor by itself still deposits over a quarter as much after 200 to 1,900 s of it, on the shared steps, which lack any traps or routes that this cycle's add. That deposit may then still be changing, by tenfold or more. What one reactant deposits otherwise is named at about that share, and etching is a net loss of the metal. Such rates assume an endless supply of gas. Self-limited growth needn't be saturated, since the cycle may clear the residues that stop a reactant by itself. A window is where growth is self-limited, the metal's share of the deposit is within 9 at.% of the film's, the precursor doesn't go on depositing with its residues, and no foreign solid is named. One is named only if it's favoured at the end of every dose (in unlimited growth, of the precursor's), among the elements and the incomplete set of compounds, nearly all binary, that were calculated. The face also has to hold over one atom a nm² of each of its foreign elements, even if only in whole ligands, so a solid may be favoured within a window too. Of several, the one that gains most for each of its atoms is named, though another may be more stable. All four functionals put every checked deposition from a halide, a carbonyl or RuO4 too far uphill, by about half of its enthalpy's mean size, so a lack of growth, or etching, may be false even where they agree.", "doubt": "With O2 or O3 alone, all 12 checked published processes of Co, Cu, Ni and W gave oxides, which can't grow in these cycles, so the growth of metallic Co is probably false. With no Hubbard U, rev-vdW-DF2 forms CoO from its elements with a static energy of -1.58 eV, 32% less in size than r²SCAN+rVV10's -2.33, so it may miss an oxide. The precursor's carbon has no sink in the model's main runs, so any that stays shuts the face, and limits the growth by assumption. A lack of deposition by the precursor alone, or a window's upper end, is therefore no sign that it's stable. In the other limit, if its carbon can also become graphite with no barrier, which may be too easy, the precursor alone first goes on depositing at 100 °C in rev-vdW-DF2. Only bare C atoms and chains become graphite, so any other fragments can jam the face, and delay that by over 100 K. CoO leaves as fast as its vapour pressure in the model allows at 650 °C in RPBE. That rate is an upper bound, and the pressure can be several powers of ten off, so any etching, onset or end of growth there is unsure. Near or below the simulated amounts of C*, DFT's layers rebuild the face or react, so their saturation is unsure, and a real face may go on reacting. Whether rev-vdW-DF2 has a window rests on which adsorbates are assumed to crowd each other.", "rev-vdW-DF2": {"outcomes": {"50 to 75 °C": "no growth of Co, with solid Co3O4 favoured", "100 to 650 °C": "self-limited growth"}, "°C": [100, 150, 200, 250, 300, 350, 400], "Co in a cycle": [4.2, 5.9, 6.2, 5.9, 6.7, 11, 11], "Co from the precursor alone, with no sink for its carbon": [0, 0, 0, 0, 0, 0, 0], "Co from the precursor alone, if its residues can form solids, and its carbon graphite, with no barrier": [0.38, 13, 200, 3300, 31000, 150000, 150000], "C left in broken ligands by its first dose": [7.3, 14, 14, 14, 14, 14, 14], "at_75_°C_where_the_cycles_give_no_growth": {"left_on_each_nm2": {"O*": 19, "CoO(CH2CHCH2)*": 2.7, "CHCCHO*": 0.48}, "most_limiting_step": "Co(CH2CHCH2)(CO)3* → Co(CH2CCH2)(CO)3* + H*, in the dose and purge of Co(CH2CHCH2)(CO)3. Its barrier on the bare face is 0.00 eV. Made ten times faster both ways, it raises the growth a few cycles later from 2.6e-08 to 1.9e-07, the most of 40 tried that pile up no residue. Over the last 20 of 200 more cycles the mean growth is 1.4e-07 with that haste, and 1.8e-08 without."}}, "r²SCAN+rVV10": {"outcomes": {"50 to 75 °C": "no growth of Co, with solid Co3O4 favoured", "100 °C": "self-limited growth, with solid C favoured", "125 to 225 °C": "self-limited growth", "250 to 650 °C": "unlimited growth, with solid C favoured; the precursor by itself deposits more if its residues can form Co3C (which is unstable to its elements at 300 °C, and so stands for an impure film)"}, "°C": [100, 150, 200, 250, 300, 350, 400], "Co in a cycle": [3.0, 4.7, 4.5, 7.1, 16, 24, 28], "Co from the precursor alone, with no sink for its carbon": [0, 0.021, 0.24, 2.0, 8.5, 14, 17], "the same if its residues can form solids": [0, 0.022, 0.29, 2.8, 12, 23, 30], "Co from the precursor alone, if its residues can form solids, and its carbon graphite, with no barrier": [0, 0.32, 8.5, 110, 1400, 13000, 80000], "C left in broken ligands by its first dose": [6.7, 10, 9.7, 9.7, 10, 10, 10], "at_75_°C_where_the_cycles_give_no_growth": {"left_on_each_nm2": {"O*": 19, "CHCHO*": 4.1, "CoO(CH2CHCH2)*": 0.56, "CHCCHO*": 0.35}, "most_limiting_step": "Co(CH2CHCH)(CO)3* → Co(CO)3* + CH2CHCH*, in the dose and purge of Co(CH2CHCH2)(CO)3. Its barrier on the bare face is 0.29 eV. Made ten times faster both ways, it raises the growth a few cycles later from 1.7e-06 to 8e-06, the most of 31 tried that pile up no residue. Over the last 20 of 200 more cycles the mean growth is 1.2e-05 with that haste, and 5.4e-06 without."}}, "optB88-vdW": {"outcomes": {"50 to 75 °C": "no growth of Co, with solid Co3O4 favoured", "100 °C": "self-limited growth, with solid Co3O4 favoured", "125 to 650 °C": "self-limited growth"}, "°C": [100, 150, 200, 250, 300, 350, 400], "Co in a cycle": [4.1, 5.8, 6.9, 6.0, 6.0, 6.5, 7.0], "Co from the precursor alone, with no sink for its carbon": [0, 0, 0, 0, 0, 0, 0], "Co from the precursor alone, if its residues can form solids, and its carbon graphite, with no barrier": [0.075, 11, 78, 1800, 26000, 160000, 150000], "C left in broken ligands by its first dose": [8.7, 15, 14, 14, 14, 14, 14], "at_75_°C_where_the_cycles_give_no_growth": {"left_on_each_nm2": {"O*": 19, "CoO(CH2CHCH2)*": 2.3, "CHCCHO*": 1.1}}}, "RPBE": {"outcomes": {"50 to 150 °C": "no growth of Co, with solid Co3O4 favoured", "175 to 650 °C": "self-limited growth"}, "°C": [100, 150, 200, 250, 300, 350, 400], "Co in a cycle": [0, 0, 1.4, 1.6, 1.9, 2.0, 2.0], "Co from the precursor alone, with no sink for its carbon": [0.0054, 0.0064, 0.0079, 0.011, 0.014, 0.019, 0.027], "Co from the precursor alone, if its residues can form solids, and its carbon graphite, with no barrier": [0.0078, 0.72, 5.1, 5.6, 4.4, 3.6, 3.1], "still_changing_in_the_last_cycle": "150 °C", "earlier_cycles_that_did_grow_where_the_last_doesn't,_if_ten_or_more": {"50 °C": 17, "75 °C": 18, "100 °C": 17, "125 °C": 17, "150 °C": 17}, "C left in broken ligands by its first dose": [3.1, 3.5, 3.3, 3.3, 3.3, 3.2, 3.1], "at_150_°C_where_the_cycles_give_no_growth": {"left_on_each_nm2": {"O*": 12, "CoO(CH2CHCH2)*": 3.0}, "most_limiting_step": "The face is still slowly filling with C and O, of which the doses remove less than they bring."}}, "rev-vdW-DF2, if every adsorbate crowds every other": {"50 to 450 °C": "no growth of Co, with solid Co3O4 favoured", "475 to 650 °C": "no growth of Co, with solid Co3O4 favoured; the precursor by itself deposits more if its residues can form Co3C (which is unstable to its elements at 300 °C, and so stands for an impure film)"}}, "one_simulated_cycle": {"about": "Cycle 3 of rev-vdW-DF2's simulation at 250 °C, on each nm². Only the largest amounts are given.", "doses": [{"dose": "Co(CH2CHCH2)(CO)3", "gases_given_off_less_taken_up": {"H2(g)": 13, "CO2(g)": 10, "CO(g)": 7.7, "Co(CH2CHCH2)(CO)3(g)": -5.9, "CH2CCH2(g)": 0.98, "C2H2(g)": 0.088, "H2O(g)": 0.014}, "left_after_its_purge": {"C*": 14, "O*": 4.8}}, {"dose": "O2", "gases_given_off_less_taken_up": {"O2(g)": -20, "CO2(g)": 14}, "left_after_its_purge": {"O*": 16}}]}, "simulated_window_up_to_400_°C": {"rev-vdW-DF2": "100 to 400 °C", "r²SCAN+rVV10": "125 to 225 °C", "optB88-vdW": "125 to 400 °C", "RPBE": "175 to 400 °C", "agreement": "All have one, and share 175 to 225 °C.", "rev-vdW-DF2, if every adsorbate crowds every other": "none", "what the precursor's own deposition leaves of each window if its carbon can also become graphite with no barrier": {"rev-vdW-DF2": "100 °C", "r²SCAN+rVV10": "125 to 150 °C", "optB88-vdW": "none", "RPBE": "none"}, "caveat": "Within rev-vdW-DF2's window, a long dose of the precursor by itself favours solid C. It might go on decomposing on that solid, which the model can't show, so a real window may end far lower.", "solids_within_a_cycle": "At 250 °C rev-vdW-DF2 favours solid C after Co(CH2CHCH2)(CO)3, by 1.08 eV an atom; and Co3O4 after O2, by 0.77 eV an atom. The model keeps such atoms on top, for another dose to remove, so a real film may be less pure, or that solid.", "self-limited growth, without the window's other conditions": {"rev-vdW-DF2": "100 to 400 °C", "r²SCAN+rVV10": "100 to 225 °C", "optB88-vdW": "100 to 400 °C", "RPBE": "175 to 400 °C"}}}